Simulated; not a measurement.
{"formula": "YBi15O24", "space_group": "Pm", "property": "surface energy and band edges", "of": {"face": "(0 0 1)", "terminations": ["half a plane of Bi, with O at 0.85 Å and 2 O at 1.39 Å beneath it as cut", "half a plane of Bi, with O at 0.87 Å and 4 O at 1.45 Å beneath it as cut"]}, "method": {"name": "r²SCAN on a slab", "program": "dft"}, "notes": ["The cut leaves half of one plane on each side, and a face that ends in a whole plane can have very different values.", "The cut breaks only long contacts, 19.9 Bi–O (2.70 to 2.85 Å) per nm², for the two new faces together.", "The slab's two sides differ, so its energy and stress are their means, and any pair of numbers is in the order of the terminations.", "The slab is bare and stoichiometric. A learned potential (PET-OMat) chose its cut.", "The values leave out spin–orbit coupling.", "The remaining notes are on the crystal's structure and ground state.", "The gap in r²SCAN is typically 20 to 30% too narrow, by our tests.", "With spin–orbit coupling a gap in r²SCAN is usually too narrow, so it needn't be nearer the real one than the gap without."], "caution": "Some of these results are doubtful; see the notes after them.", "values": {"mean_surface_energy_J_per_m2": null, "ionisation_energy_eV": null, "electron_affinity_eV": null}, "structure": {"cell": {"a": 7.856, "b": 7.679, "c": 11.31, "beta": 91.13}, "sites": [["Y", "1a", -0.0014, 0, -0.0043], ["Bi", "1a", 0.0303, 0, 0.5055], ["Bi", "1a", 0.5288, 0, 0.0175], ["Bi", "1a", 0.5477, 0, 0.5073], ["Bi", "1b", 0.0481, 0.5, 0.5064], ["Bi", "1b", 0.0587, 0.5, 0.0184], ["Bi", "1b", 0.5334, 0.5, 0.5184], ["Bi", "1b", 0.5373, 0.5, 0.0153], ["Bi", "2c", 0.2705, 0.2498, 0.26], ["Bi", "2c", 0.2916, 0.252, 0.7618], ["Bi", "2c", 0.7745, 0.2451, 0.2566], ["Bi", "2c", 0.7902, 0.2476, 0.7599], ["O", "1a", 0.7703, 0, 0.0922], ["O", "1a", 0.7851, 0, 0.3375], ["O", "1a", 0.7918, 0, 0.588], ["O", "1a", 0.7922, 0, 0.8369], ["O", "1b", 0.2723, 0.5, 0.1852], ["O", "1b", 0.2927, 0.5, 0.4349], ["O", "1b", 0.2898, 0.5, 0.6863], ["O", "1b", 0.2943, 0.5, 0.9343], ["O", "2c", 0, 0.2768, 0.8866], ["O", "2c", 0.0953, 0.2031, 0.6308], ["O", "2c", 0.1033, 0.2015, 0.117], ["O", "2c", 0.4882, 0.2039, 0.1438], ["O", "2c", 0.4937, 0.1999, 0.6388], ["O", "2c", 0.602, 0.2973, 0.3948], ["O", "2c", 0.5997, 0.2996, 0.8903], ["O", "2c", 0.9969, 0.3002, 0.3742]], "relaxed_in": "r²SCAN", "starting_structure": "a calculated one from the Materials Project", "slab": {"atoms": 80, "thickness_A": 22.6, "surface_cell": {"a": 7.68, "b": 7.86, "gamma": 90.0}}}, "ground_state": {"method": "r²SCAN", "program": "dft", "energy_above_hull_meV_per_atom": 34, "magnetic_order": "none"}, "notes_on_the_results": {"notes": ["As cut, the slab has an electric field inside, from a polar cut or from charge that passes between its sides, and it wasn't relaxed. Another termination of this face needn't have one. Such a field tilts a slab's levels, and makes its energy depend on its thickness. So its figures are unreliable, and none is given as a value.", "The remaining notes are on the crystal's structure and ground state.", "The ground state's band edges weren't searched for again with spin–orbit coupling, so its gap with that may be too wide."], "on_the_method": {"known_error": "None applies, since it gives no value."}}, "run_times": {"this_property": ["The learned potential PET-OMat, first guess at the structure, which DFT may not use (40 atoms): 12 s on 4 vCPUs (AMD EPYC).", "The learned potential PET-OMat, screening and relaxations of candidate slabs, 5 runs (at most 128 atoms): from 3.6 min (1 face) to 23 min (14 faces) on 16 vCPUs (AMD EPYC), summing to 42 min.", "r²SCAN single point, 7 runs: from 47 s (80 atoms, 2 k-points, cell with vacuum) to 8.9 min (120 atoms, 6 k-points, cell with vacuum) on 4 vCPUs, summing to 27 min.", "r²SCAN single point, 4 runs: from 9 s (200 atoms, 6 k-points, cell with vacuum) to 29 s (200 atoms, 20 k-points, cell with vacuum) on one H100 GPU, summing to 65 s.", "r²SCAN single point, 10 runs: from 55 s (120 atoms, 2 k-points, cell with vacuum) to 13 min (120 atoms, 28 k-points, cell with vacuum) on 16 vCPUs, summing to 39 min.", "r²SCAN single point, 4 runs: from 42 s (40 atoms, 28 k-points) to 4.2 min (120 atoms, 4 k-points, cell with vacuum) on 4 vCPUs, summing to 8.2 min.", "r²SCAN relaxation in a fixed cell, 3 runs (cell with vacuum): from 1.7 min (80 atoms, 6 k-points, 12 steps) to 23 min (200 atoms, 4 k-points, 26 steps) on 16 vCPUs (AMD EPYC), summing to 28 min.", "r²SCAN single point with band energies (120 atoms, 6 k-points, bands at 17 k-points, cell with vacuum): 2.5 min on 16 vCPUs (AMD EPYC).", "r²SCAN single point with band energies, 2 runs (40 atoms, bands at 1 k-point): 23 s (12 k-points) and 77 s (18 k-points) on 4 vCPUs (Intel Xeon).", "r²SCAN single point with band energies (200 atoms, 4 k-points, bands at 14 k-points, cell with vacuum): 17 s on one H100 GPU.", "HSE06 single point with band energies (40 atoms, 18 k-points, bands at 1 k-point): 55 s on 32 vCPUs (Intel Xeon).", "HSE06 single point, 2 runs (2 k-points, cell with vacuum): 1.7 min (80 atoms) and 6.8 min (120 atoms) on 16 vCPUs.", "r²SCAN relaxation in a fixed cell (120 atoms, 4 k-points, cell with vacuum, 16 steps): 4.0 min on 16 vCPUs (AMD EPYC).", "Together these used 36 vCPU-hours and 82 s of an H100.", "These runs were for 7 cuts of its faces together."]}}